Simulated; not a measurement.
{"formula": "Mg4ZnSe5", "space_group": "R3m", "property": "point defect", "of": {"defect": "Zn on Se's site", "site": ["Se", "3a", 0, 0, 0.9497]}, "method": {"name": "DD-RSH-CAM supercell at one k-point, with the atoms held where r²SCAN+rVV10 left them after a search in PBEsol, and corrected for its size", "program": "VASP 6.6.1, with our DFT code for the band gap and the permittivities, and pydefect 0.10.1 for the correction", "known_error": "This sort of defect wasn't checked systematically, but donors' levels deeper than 0.1 eV were 0.4 eV from measured ones on average, and anion vacancies' 0.2 eV."}, "notes": ["The remaining notes are on the crystal's structure and ground state.", "The gap in r²SCAN+rVV10 is typically 20 to 30% too narrow, by our tests."], "caution": "Some of these results are doubtful; see the notes after them.", "values": {"host_band_gap_eV": 4.01, "stable_charges": [2, 0, -1], "further_charges_may_be_stable": true, "transition_levels": [{"charges": "+2/0", "above_valence_band_eV": 2.82, "below_conduction_band_eV": 1.18}, {"charges": "0/-1", "above_valence_band_eV": 3.8, "below_conduction_band_eV": 0.21}]}, "structure": {"cell": {"a": 4.146, "c": 50.966}, "sites": [["Mg", "3a", 0, 0, 0], ["Mg", "3a", 0, 0, 0.1979], ["Mg", "3a", 0, 0, 0.4011], ["Mg", "3a", 0, 0, 0.5989], ["Zn", "3a", 0, 0, 0.7994], ["Se", "3a", 0, 0, 0.1475], ["Se", "3a", 0, 0, 0.3508], ["Se", "3a", 0, 0, 0.5486], ["Se", "3a", 0, 0, 0.7514], ["Se", "3a", 0, 0, 0.9497]], "relaxed_in": "r²SCAN+rVV10", "starting_structure": "a calculated one from the Alexandria database"}, "ground_state": {"method": "r²SCAN+rVV10", "program": "our DFT code", "energy_above_hull_meV_per_atom": 30, "magnetic_order": "none"}, "notes_on_the_results": {"notes": ["Charges from +2 to −4 were calculated, in a supercell of 70 atoms whose images lie 11.0 Å apart. There, at one mean-value k-point, away from Γ, VASP relaxed 25 defect structures with PBEsol, and then, with r²SCAN+rVV10, the best at each charge that the defect held. A relaxation stops, often at its first step in the second functional, once it is predicted to gain under 4 meV more in the first or 8 meV in the second, and that gain is counted. One that runs out of steps may have up to 50 meV left. The size correction (after Kumagai and Oba) uses a static permittivity of 7.0 to 7.3 by axis. Of three sites it is on the one that is lowest at a charge of −4, by 1.05 and 1.06 eV in PBEsol. Its other charges were started only there, and on another site its levels may differ. Of the five sites that Se has, only three were calculated.", "VASP then ran DD-RSH-CAM on five of the defect's structures and on the perfect cell, with the atoms held. Those are the states that were stable in r²SCAN or might become so, and the hybrid hasn't tested any other charge. The valence-band top is the perfect cell's highest level, moved by r²SCAN's step from its k-point to the true top, and the gap of 4.0 eV is DD-RSH-CAM's by our DFT code. DD-RSH-CAM's share of exact exchange falls from 100% at short range to 22% at long range, which is the inverse of the crystal's electronic permittivity, and is half way between at 0.4 Å.", "As the Fermi level rises through the gap, the defect's charge seems to go from +2 to 0, then −1. (+2/0) lies 2.82 eV above the valence-band top and 1.18 eV below the conduction-band bottom. It takes more than one electron at once (negative U), and there the charge +1 lies 0.11 eV higher. (0/−1) lies 3.80 eV above the valence-band top and 0.21 eV below the conduction-band bottom.", "Counting from the valence-band top, the study from r²SCAN+rVV10's energies, in HSE06's gap of 3.0 eV, has (+2/0) at 2.04 eV. That puts (+2/0) 1.01 eV below HSE06's conduction-band bottom.", "At a charge of −1, with one unpaired electron and 41% of the atoms' spin on one Zn, it has 4 Mg at 2.55 to 2.66 Å, where Se had 4 Mg at 2.56 Å, and lies 0.4 Å off the site. At a charge of 0, with two unpaired electrons and 40% of the atoms' spin on one Zn, it has 4 Mg at 2.64 to 2.73 Å, where Se had 4 Mg at 2.56 Å, and lies 0.4 Å off the site. At a charge of +2, it has 3 Se at 2.70 to 2.76 Å and 3 Mg at 2.79 to 2.83 Å, where Se had 4 Mg at 2.56 Å (of which 1 Mg is now 5.03 Å away), and lies 2.0 Å off the site.", "Each charge's spin was chosen at a k-point that splits degenerate levels, and in PBEsol unless another came close there, so a higher one may be the true one. At a charge of +2 it has moved so far that it is really an interstitial beside a vacancy. Only the nearest neighbours are listed, so longer bonds may be left out.", "The study in r²SCAN has these doubts, which the hybrid hasn't tested. A separate search, for the crystal's doping limits, found this defect lower, with a formation energy at the valence-band top of 6.70 eV at a charge of −1, though perhaps on another site. So a stable charge or a level may be missing or wrong here.", "In r²SCAN another spin lay about as low at a charge of 0. The hybrid wasn't run with that spin, so such a charge may be more stable than it seems here."]}, "run_times": {"this_property": ["Our DFT code, r²SCAN DFPT permittivity and Born charges with their ground state (10 atoms, 100 k-points, further k-points of its own for the field's response): 2.4 min on 4 vCPUs (Intel Xeon Platinum 8488C).", "Our DFT code, RPA@r²SCAN dielectric matrix at one q-point with its ground state (10 atoms, 4 k-points, 1,055 empty bands, 150 eV screening cutoff): 13 s on 16 vCPUs (AMD EPYC).", "Our DFT code, DD-RSH-CAM single point (10 atoms, 49 k-points): 35 s on 16 vCPUs (AMD EPYC).", "Our DFT code, r²SCAN single point, 2 runs (10 atoms): 6 s (49 k-points) and 10 s (196 k-points) on 4 vCPUs (AMD EPYC 9R45).", "Our DFT code, r²SCAN single point with band energies, 3 runs (10 atoms): from 6 s (49 k-points, bands at 3 k-points) to 13 s (49 k-points, bands at 28 k-points) on 4 vCPUs, summing to 28 s.", "Our DFT code, HSE06 single point (10 atoms, 49 k-points): 31 s on 16 vCPUs (Intel Xeon).", "Our DFT code, r²SCAN DFPT Γ-point phonons, permittivity and Born charges with their ground state (10 atoms, 100 k-points, further k-points of its own for the field's response): 3.6 min on 4 vCPUs (Intel Xeon).", "pydefect, finite-size charge corrections, 27 runs: 1 to 3 s each on 4 vCPUs, summing to 57 s.", "Its runs, timed or not, include those on the perfect crystal, and the semilocal search for the defect's structures."]}}